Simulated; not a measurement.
{"material": "amorphous Zn₅₂In₃₃Si₁₅ oxide", "family": "amorphous oxide semiconductors", "design": {"base": "Zn", "second": "Si", "second_percent": 15, "third": "In", "third_percent": 33, "fourth": null, "fourth_percent": 0}, "nominal_atomic_percent": {"In": 14.25, "O": 56.8, "Si": 6.48, "Zn": 22.46}, "method": "The learned potential PET-MAD-S 1.6 cooled 6 melts of about 98 atoms (starting temperature 2800 to 3300 K) at 61 to 72 K/ps, with its pressure corrected to DFT's, to 45% of their starting temperature, and then to 300 K in a few ps. r²SCAN+rVV10 then relaxed each glass's atoms and volume at 0 K. Springs kept the hot anions from pairing. So fast a quench leaves more disorder than a real glass has, and the composition may really crystallise or unmix. VASP then calculated the cells in r²SCAN+rVV10 at one k-point, without spin. A cell counts as relaxed if no force is over 0.15 eV/Å. A learned potential proposes how the ions follow a strain or a field, and directions in which it slides are pinned. That can leave one cell's modulus a fifth too high. The moduli are Voigt's averages, an upper bound. Neighbours are counted within 1.32 times the cation's usual distance to its three nearest anions, and their means are over the cations. The mean bond length averages each kind of bond's median. The formation energy is from the elements' crystals and molecules, whose runs had their own cutoff and k-meshes, with no correction. The electrons' responses are plain r²SCAN's. ε∞ is from our DFT code, by perturbation theory on a 3×3×3 mesh, with the cells as VASP had relaxed them. The ions' part of κ is VASP's, with Born charges from a finite field at one k-point. The spectrum is VASP's, of independent electrons on a 3×3×3 mesh, with the empty bands raised by HSE06's shift. Tauc's line is fitted where α is 30,000 to 200,000 per cm, and no gap is given where it ends well below the cells' lowest transitions. The index is at 633 nm, from our DFT code's ε∞, with that spectrum's dispersion.", "check_against_measurements": {"summary": "Against measurements on dense films and bulk glasses of oxides and oxynitrides, this method's mean error, and its root-mean-square error in a change, were: density 1% low and 5% (45 cases); Young's modulus 18% low and 21% (29 cases); index 1% high and 3% (34 cases); dielectric constant κ 3% low and 37% (76 cases); Tauc gap 13% low and 23% (31 cases, and 1 with no value). Over amorphous materials of all sorts, they were 1% high and 2% for 50 bond lengths, and 1% high and 13% for 53 coordination numbers. No formation energy or thermal conductivity was compared. Those cases had ε∞ from VASP's finite field at one k-point, so the index and κ with our DFT code's ε∞ haven't been compared with measurements.", "properties": {"density": {"bar": "met", "least_change_taken_as_resolved": "12%"}, "Young's modulus": {"bar": "missed, with an error in a change of 21% (23% among films), against a bar of 11% and 64% for predicting no change", "least_change_taken_as_resolved": "26%"}, "refractive index": {"bar": "missed, with an error in a change of 4.1% among films, against a bar of 3.5% and 19% for predicting no change", "least_change_taken_as_resolved": "7%"}, "dielectric constant κ": {"bar": "missed, with an error in a change of 37% (45% among films), against a bar of 15% and 90% for predicting no change", "least_change_taken_as_resolved": "57%"}, "mean bond length": {"bar": "missed, with an error in a change of 2.7% among films, against a bar of 2% and 22% for predicting no change", "least_change_taken_as_resolved": "4%"}, "mean coordination number": {"bar": "missed, with an error in a change of 13% (15% among films), against a bar of 10% and 69% for predicting no change", "least_change_taken_as_resolved": "17%"}}}, "density_g_per_cm3": {"mean": 5.572, "standard_error": 0.027, "cells": 6}, "youngs_modulus_gpa": {"mean": 94.124, "standard_error": 3.52, "cells": 6}, "refractive_index": {"mean": 2.016, "standard_error": 0.007, "cells": 4}, "static_dielectric_constant": {"mean": 13.213, "standard_error": 0.601, "cells": 4}, "mean_coordination": {"mean": 4.665, "standard_error": 0.027, "cells": 6}, "mean_bond_length_angstrom": {"mean": 2.012, "standard_error": 0.005, "cells": 6}, "formation_energy_ev_per_atom": {"mean": -1.903, "standard_error": 0.006, "cells": 6}, "reuss_lower_bound_on_youngs_modulus_gpa": 87.66, "neighbours": {"In": {"O": {"number": 5.571, "median_distance_angstrom": 2.162}}, "O": {"In": {"number": 1.401, "median_distance_angstrom": 2.162}, "Si": {"number": 0.455, "median_distance_angstrom": 1.635}, "Zn": {"number": 1.692, "median_distance_angstrom": 1.989}}, "Si": {"O": {"number": 4.0, "median_distance_angstrom": 1.635}}, "Zn": {"O": {"number": 4.28, "median_distance_angstrom": 1.989}}}, "notes_on_the_results": {"remarks": ["HSE06's highest filled and lowest empty levels at Γ, which may be a defect's, lie 2.48, 2.71, 2.45, 2.66 eV apart in the cells. It puts the six levels on each side of the gap 1.23 eV further apart, on average, than r²SCAN does.", "No Tauc gap is given, since the fitted line ends below the cells' lowest transitions.", "The cells' own indices are 2.010, 2.010, 2.037, 2.009, and those cells' mean density is 5.574 g/cm³."]}, "run_times": ["r²SCAN response to a field in our DFT code, 4 runs (97 to 100 atoms): 25 to 29 s each on one H100."]}